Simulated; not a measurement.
{"formula": "K2NaGdCl6", "space_group": "Fm-3m", "property": "refractive index and optical absorption", "method": {"name": "r²SCAN+rVV10 by independent particles, moved to HSE06's gap, without excitons, local fields, phonons or spin–orbit coupling", "program": "dft", "known_error": "We have no test on magnets, and in our tests on 54 other crystals with direct gaps over 1.2 eV, it missed the refractive index measured below the gap by 3% on average."}, "notes": ["In a magnet one shift for all transitions is crude, and those within an ion's own shell, which colour many such crystals, are missing. r²SCAN+rVV10 misplaces the f levels of Gd, so the transitions from or to them are unreliable.", "The onsets rest on HSE06's gap, which is too narrow in such halides, and leave out excitons, which lower a real edge and so take back part of that error. In our tests on five, that gap lay from 1.5 eV under the measured edge of absorption to 0.3 above it.", "The remaining notes are on the crystal's structure and ground state.", "The gap of a halide in r²SCAN+rVV10 is typically 25 to 35% too narrow, by our tests.", "r²SCAN+rVV10 can choose the wrong magnetic order, or give one to a crystal that really has none."], "caution": "The crystal's structure or ground state is in some doubt; see the notes after the results.", "structure": {"cell": {"a": 10.556}, "sites": [["K", "8c", 0.25, 0.25, 0.25], ["Na", "4a", 0, 0, 0], ["Gd", "4b", 0.5, 0.5, 0.5], ["Cl", "24e", 0.2507, 0, 0]], "relaxed_in": "r²SCAN+rVV10", "starting_structure": "a calculated one from the Alexandria database"}, "values": {"refractive_index_at_long_wavelengths": 1.6, "electronic_permittivity": 2.55, "refractive_index_at_589_nm": 1.61, "abbe_number": 50, "onset_of_direct_absorption_at_1_per_μm_eV": 6.27, "onset_above_band_gap_eV": 0.08, "onset_of_direct_absorption_at_10_per_μm_eV": 7.4, "direct_absorption_at_589_nm_per_μm": 0, "efficiency_of_an_ideal_solar_cell_0.5_μm_thick_by_direct_absorption_percent": 0.0}, "ground_state": {"method": "r²SCAN+rVV10", "program": "dft", "energy_above_hull_meV_per_atom": 80, "magnetic_order": "ferromagnetic", "kind_of_order_is_decided_in_this_method": false}, "notes_on_the_results": {"notes": ["Every transition is moved up by 1.71 eV, which makes the least direct gap 6.19 eV, as in HSE06. That is also its band gap.", "The transition across r²SCAN+rVV10's least direct gap, at Γ, is forbidden or nearly so: its Kane energy 2|p|²/m is under 0.01 eV. The first transition at that point whose mean Kane energy is 1 eV or more lies 1.16 eV higher.", "Up to 13 eV, the mean ε₂, smoothed by 0.1 eV, has peaks of 0.30 at 6.5 eV, 2.4 at 7.7 eV, 2.9 at 8.6 eV and 4.3 at 10.4 eV.", "The remaining notes are on the crystal's structure and ground state.", "The magnetic order is undecided, since the lowest states are too close to rank with confidence. The spins lie 7.5 Å or more apart and hardly couple, so they would be paramagnetic at all but the lowest temperatures."]}, "run_times": {"this_property": ["HSE06 single point with band energies (10 atoms, 16 k-points, bands at 2 k-points, spin-polarised): 12 s on 16 vCPUs (Intel Xeon).", "r²SCAN+rVV10 single point with independent-particle optics (10 atoms, 128 k-points, 112 bands, k·p interpolation between the k-points, spin-polarised): 57 s on 4 vCPUs (Intel Xeon).", "r²SCAN+rVV10 single point with independent-particle optics (10 atoms, 128 k-points, 1 k-point for the optics, 38 empty bands, spin-polarised): 57 s on 4 vCPUs (Intel Xeon).", "Together these used 11 vCPU-minutes."]}}